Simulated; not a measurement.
{"series": "BC* → B* + C*, on the clean faces of conductors", "what_changes": "the face", "about": "These values are gathered from the members' own records, and the series may have further members that aren't given here. A pair of members is compared in the methods that have both. The methods disagree on it if two put it in opposite orders, each by more than any stated margin, and it's otherwise too close to tell if one is within that margin. Signs are counted likewise. A percentage is null where the mean size is within the margin. Agreement between methods doesn't show that they're right.", "quantities": [{"quantity": "the reaction's energy, in eV", "methods_and_checks": ["Plane-wave PAW DFT. rev-vdW-DF2 made the structures and vibrations, from starts that learned potentials proposed, and r²SCAN+rVV10, optB88-vdW and RPBE are single points on those structures. optB88-vdW is close kin to rev-vdW-DF2, so their agreement shows little, and RPBE has no dispersion, so it binds large fragments too weakly. A star marks what is adsorbed. Each fragment is alone in its cell on a clean face, where a film that grows is crowded and rough. Energies are electronic, with no zero-point energy unless they say so. Against 9 binding energies of H, O and small molecules on Ru, Rh and Ir, derived from measurements, the mean absolute error was 0.33 eV (29% of the mean size) in rev-vdW-DF2, 0.49 (43%) in r²SCAN+rVV10, 0.33 (29%) in optB88-vdW and 0.29 (25%) in RPBE. In rev-vdW-DF2, all of them were too strong. RPBE's error is mostly that of NH₃ and two alkanes, which it binds too weakly or not at all. In rev-vdW-DF2, 7 differences between them of over 0.2 eV (0.61 on average) were 25% off, and 100% had the right sign. So rev-vdW-DF2 missed our pass mark (0.2 eV and 25%, with differences under 50% off and 85% right in sign). Trends between faces are barely tested. No measured case had a halogen, a precursor or a large ligand, or was on Mo or a compound. No measured case had B, Si, P, a bare cluster or a C–C scission, and the error in an energy of formation grows with each atom."], "members": [{"member": "Al₃Sc(111)", "note": "B* moves an atom of the slab by 1.28 Å, so it doesn't simply lie on the face as that was cut. B* has an atom of B sunk below the slab's outer ones, and lies 0.09 eV in rev-vdW-DF2 under its lowest pose without that. Sites under a face weren't sought, so another face's or fragment's may have been missed. C* has an atom of C sunk below the slab's outer ones, and lies 0.60 eV in rev-vdW-DF2 under its lowest pose without that. Sites under a face weren't sought, so another face's or fragment's may have been missed.", "rev-vdW-DF2": 0.24, "r²SCAN+rVV10": 0.48, "optB88-vdW": 0.26, "RPBE": 0.42}, {"member": "Al₃Ta(110)", "rev-vdW-DF2": 1.61, "r²SCAN+rVV10": 1.71, "optB88-vdW": 1.61, "RPBE": 1.7}, {"member": "Al₃Ti(110)", "note": "B* moves an atom of the slab by 1.06 Å, so it doesn't simply lie on the face as that was cut.", "rev-vdW-DF2": 1.61, "r²SCAN+rVV10": 1.75, "optB88-vdW": 1.54, "RPBE": 1.75}, {"member": "C54-TiSi₂(111)", "note": "B* moves an atom of the slab by 1.21 Å, so it doesn't simply lie on the face as that was cut. C* moves an atom of the slab by 1.31 Å, so it doesn't simply lie on the face as that was cut.", "rev-vdW-DF2": 0.41, "r²SCAN+rVV10": 0.4, "optB88-vdW": 0.32, "RPBE": 0.44}, {"member": "CoAl(110)", "rev-vdW-DF2": -0.75, "r²SCAN+rVV10": -0.92, "optB88-vdW": -0.67, "RPBE": -0.57}, {"member": "CoSi₂(111)", "note": "C* moves an atom of the slab by 1.04 Å, so it doesn't simply lie on the face as that was cut.", "rev-vdW-DF2": 1.18, "r²SCAN+rVV10": 1.35, "optB88-vdW": 1.17, "RPBE": 1.06}, {"member": "CsCl-type RuSi(110)", "note": "BC* moves an atom of the slab by 1.61 Å, so it doesn't simply lie on the face as that was cut.", "rev-vdW-DF2": 0.69, "r²SCAN+rVV10": 0.52, "optB88-vdW": 0.74, "RPBE": 0.87}, {"member": "Ir(111)", "rev-vdW-DF2": -0.36, "r²SCAN+rVV10": -0.47, "optB88-vdW": -0.35, "RPBE": -0.28}, {"member": "Ir(211)", "rev-vdW-DF2": -0.31, "r²SCAN+rVV10": -0.48, "optB88-vdW": -0.25, "RPBE": -0.33}, {"member": "IrAl(110)", "rev-vdW-DF2": 0.22, "r²SCAN+rVV10": 0.16, "optB88-vdW": 0.29, "RPBE": 0.27}, {"member": "IrSi(011)", "note": "BC* moves an atom of the slab by 1.05 Å, so it doesn't simply lie on the face as that was cut.", "rev-vdW-DF2": 0.97, "r²SCAN+rVV10": 0.83, "optB88-vdW": 1.14, "RPBE": 0.76}, {"member": "MnP-type RhSi(011)", "rev-vdW-DF2": 1.08, "r²SCAN+rVV10": 1.14, "optB88-vdW": 1.13, "RPBE": 1.01}, {"member": "Mo(110)", "rev-vdW-DF2": 0.44, "r²SCAN+rVV10": 0.38, "optB88-vdW": 0.5, "RPBE": 0.52}, {"member": "Mo(321)", "rev-vdW-DF2": 0.53, "r²SCAN+rVV10": 0.53, "optB88-vdW": 0.55, "RPBE": 0.54}, {"member": "NbSi₂(10-12)", "rev-vdW-DF2": 0.41, "r²SCAN+rVV10": 0.51, "optB88-vdW": 0.39, "RPBE": 0.47}, {"member": "NiAl(110)", "rev-vdW-DF2": 0.02, "r²SCAN+rVV10": -0.11, "optB88-vdW": 0.05, "RPBE": 0.11}, {"member": "NiSi(111)", "note": "C* moves distant atoms of the slab by up to 0.46 Å, so its energy may include a change of the face itself.", "rev-vdW-DF2": 0.13, "r²SCAN+rVV10": -0.04, "optB88-vdW": 0.19, "RPBE": 0.03}, {"member": "NiSi₂(111)", "rev-vdW-DF2": 1.6, "r²SCAN+rVV10": 2.06, "optB88-vdW": 1.48, "RPBE": 1.43}, {"member": "PtSi(011)", "note": "BC* moves an atom of the slab by 0.95 Å, so it doesn't simply lie on the face as that was cut.", "rev-vdW-DF2": 1.43, "r²SCAN+rVV10": 1.23, "optB88-vdW": 1.55, "RPBE": 1.23}, {"member": "Rh(111)", "rev-vdW-DF2": -0.29, "r²SCAN+rVV10": -0.42, "optB88-vdW": -0.28, "RPBE": -0.2}, {"member": "Rh(211)", "rev-vdW-DF2": -0.77, "r²SCAN+rVV10": -0.92, "optB88-vdW": -0.66, "RPBE": -0.75}, {"member": "RhAl(110)", "rev-vdW-DF2": 0.74, "r²SCAN+rVV10": 0.77, "optB88-vdW": 0.78, "RPBE": 0.87}, {"member": "Ru(0001)", "rev-vdW-DF2": -0.14, "r²SCAN+rVV10": -0.24, "optB88-vdW": -0.15, "RPBE": -0.1}, {"member": "Ru(10-15)", "rev-vdW-DF2": -0.14, "r²SCAN+rVV10": -0.2, "optB88-vdW": -0.05, "RPBE": -0.16}, {"member": "RuAl(100)", "rev-vdW-DF2": 1.43, "r²SCAN+rVV10": 1.73, "optB88-vdW": 1.45, "RPBE": 1.2}, {"member": "TaSi₂(10-12)", "note": "C* moves an atom of the slab by 0.83 Å, so it doesn't simply lie on the face as that was cut.", "rev-vdW-DF2": 0.52, "r²SCAN+rVV10": 0.54, "optB88-vdW": 0.49, "RPBE": 0.58}, {"member": "tetragonal MoSi₂(112)", "note": "B* moves an atom of the slab by 1.0 Å, so it doesn't simply lie on the face as that was cut. B* has an atom of B sunk below the slab's outer ones, and lies 0.69 eV in rev-vdW-DF2 under its lowest pose without that. Sites under a face weren't sought, so another face's or fragment's may have been missed. C* moves distant atoms of the slab by up to 0.43 Å, so its energy may include a change of the face itself.", "rev-vdW-DF2": 0.8, "r²SCAN+rVV10": 0.95, "optB88-vdW": 0.78, "RPBE": 0.88}, {"member": "tetragonal WSi₂(112)", "note": "B* has an atom of B sunk below the slab's outer ones, and lies 0.58 eV in rev-vdW-DF2 under its lowest pose without that. Sites under a face weren't sought, so another face's or fragment's may have been missed. C* moves distant atoms of the slab by up to 0.41 Å, so its energy may include a change of the face itself.", "rev-vdW-DF2": 0.84, "r²SCAN+rVV10": 1.0, "optB88-vdW": 0.82, "RPBE": 0.92}, {"member": "γ-TiAl(110)", "rev-vdW-DF2": 0.54, "r²SCAN+rVV10": 0.43, "optB88-vdW": 0.51, "RPBE": 0.63}, {"member": "δ-Ni₂Si(100)", "rev-vdW-DF2": 0.64, "r²SCAN+rVV10": 0.56, "optB88-vdW": 0.72, "RPBE": 0.56}, {"member": "θ-CuAl₂(001)", "rev-vdW-DF2": 0.59, "r²SCAN+rVV10": 0.82, "optB88-vdW": 0.59, "RPBE": 0.45}], "agreement": {"margin": 0.05, "all methods but RPBE": {"on_each_member's_sign": {"agree": 28, "disagree": 0, "too_close_to_tell": 3}, "on_each_pair's_order": {"agree": 406, "disagree": 13, "too_close_to_tell": 46}}, "all methods": {"on_each_member's_sign": {"agree": 28, "disagree": 1, "too_close_to_tell": 2}, "on_each_pair's_order": {"agree": 394, "disagree": 23, "too_close_to_tell": 48}}, "r²SCAN+rVV10 against rev-vdW-DF2": {"on_each_member's_sign": {"agree": 29, "disagree": 0, "too_close_to_tell": 2}, "on_each_pair's_order": {"agree": 419, "disagree": 7, "too_close_to_tell": 39}, "mean_difference": 0.00452, "mean_absolute_difference_as_percent_of_the_mean_size": 19.5, "mean_absolute_difference_in_changes_between_members_as_percent_of_their_mean_size": 24.0}, "optB88-vdW against rev-vdW-DF2": {"on_each_member's_sign": {"agree": 29, "disagree": 0, "too_close_to_tell": 2}, "on_each_pair's_order": {"agree": 431, "disagree": 1, "too_close_to_tell": 33}, "mean_difference": 0.0235, "mean_absolute_difference_as_percent_of_the_mean_size": 7.3, "mean_absolute_difference_in_changes_between_members_as_percent_of_their_mean_size": 9.1}, "RPBE against rev-vdW-DF2": {"on_each_member's_sign": {"agree": 29, "disagree": 0, "too_close_to_tell": 2}, "on_each_pair's_order": {"agree": 421, "disagree": 9, "too_close_to_tell": 35}, "mean_difference": 0.0129, "mean_absolute_difference_as_percent_of_the_mean_size": 14.6, "mean_absolute_difference_in_changes_between_members_as_percent_of_their_mean_size": 17.4}}}, {"quantity": "the barrier, as the rise from the reactants to the highest of them, the top and the products, in eV", "methods_and_checks": ["Plane-wave PAW DFT. rev-vdW-DF2 made the structures and vibrations, from starts that learned potentials proposed, and r²SCAN+rVV10, optB88-vdW and RPBE are single points on those structures. optB88-vdW is close kin to rev-vdW-DF2, so their agreement shows little, and RPBE has no dispersion, so it binds large fragments too weakly. A star marks what is adsorbed. Each fragment is alone in its cell on a clean face, where a film that grows is crowded and rough. Energies are electronic, with no zero-point energy unless they say so. Against 15 barriers of small molecules on Ru, Rh, Ir and NiAl, derived from measurements (three are those of functionals that match molecular beams, one of them RPBE), the mean absolute error was 0.41 eV (46% of the mean size) in rev-vdW-DF2, 0.50 (55%) in r²SCAN+rVV10, 0.35 (39%) in optB88-vdW and 0.16 (18%) in RPBE. On average rev-vdW-DF2 put the 7 from the gas 0.56 eV (77%) too low, the 5 splittings on the surface 0.29 eV (31%) too low and the 3 recombinations 0.28 eV (22%) too high. In rev-vdW-DF2, 29 differences between them of over 0.2 eV (0.87 on average) were 58% off, and 86% had the right sign. So rev-vdW-DF2 missed our pass mark (0.2 eV and 25%, with differences under 50% off and 85% right in sign). RPBE met it. Trends between faces are barely tested. No measured case had a halogen, a precursor or a large ligand, or was on Mo or a silicide. No measured case had B, Si, P, a bare cluster or a C–C scission, and the error in an energy of formation grows with each atom."], "members": [{"member": "Al₃Sc(111)", "note": "B* moves an atom of the slab by 1.28 Å, so it doesn't simply lie on the face as that was cut. B* has an atom of B sunk below the slab's outer ones, and lies 0.09 eV in rev-vdW-DF2 under its lowest pose without that. Sites under a face weren't sought, so another face's or fragment's may have been missed. C* has an atom of C sunk below the slab's outer ones, and lies 0.60 eV in rev-vdW-DF2 under its lowest pose without that. Sites under a face weren't sought, so another face's or fragment's may have been missed.", "rev-vdW-DF2": 1.02, "r²SCAN+rVV10": 1.18, "optB88-vdW": 1.03, "RPBE": 1.13}, {"member": "Al₃Ta(110)", "rev-vdW-DF2": 2.13, "r²SCAN+rVV10": 2.31, "optB88-vdW": 2.13, "RPBE": 2.23}, {"member": "Al₃Ti(110)", "note": "B* moves an atom of the slab by 1.06 Å, so it doesn't simply lie on the face as that was cut. On a rigid slab the saddle has no imaginary mode, so its lowest one is left out of the rates. The top moves an atom of the slab by 1.31 Å, so it doesn't simply lie on the face as that was cut.", "rev-vdW-DF2": 1.96, "r²SCAN+rVV10": 2.21, "optB88-vdW": 1.87, "RPBE": 2.12}, {"member": "C54-TiSi₂(111)", "note": "B* moves an atom of the slab by 1.21 Å, so it doesn't simply lie on the face as that was cut. C* moves an atom of the slab by 1.31 Å, so it doesn't simply lie on the face as that was cut. On a rigid slab the saddle has no imaginary mode, so its lowest one is left out of the rates. The top moves an atom of the slab by 0.85 Å, so it doesn't simply lie on the face as that was cut.", "rev-vdW-DF2": 1.68, "r²SCAN+rVV10": 1.61, "optB88-vdW": 1.65, "RPBE": 1.67}, {"member": "CoAl(110)", "note": "On a rigid slab the saddle has no imaginary mode, so its lowest one is left out of the rates.", "rev-vdW-DF2": 0.78, "r²SCAN+rVV10": 0.83, "optB88-vdW": 0.83, "RPBE": 1.13}, {"member": "CoSi₂(111)", "note": "C* moves an atom of the slab by 1.04 Å, so it doesn't simply lie on the face as that was cut.", "rev-vdW-DF2": 1.74, "r²SCAN+rVV10": 2.12, "optB88-vdW": 1.65, "RPBE": 1.53}, {"member": "CsCl-type RuSi(110)", "note": "BC* moves an atom of the slab by 1.61 Å, so it doesn't simply lie on the face as that was cut.", "rev-vdW-DF2": 1.27, "r²SCAN+rVV10": 1.2, "optB88-vdW": 1.36, "RPBE": 1.35}, {"member": "Ir(111)", "rev-vdW-DF2": 0.94, "r²SCAN+rVV10": 0.95, "optB88-vdW": 0.95, "RPBE": 0.99}, {"member": "Ir(211)", "rev-vdW-DF2": 0.83, "r²SCAN+rVV10": 0.77, "optB88-vdW": 0.85, "RPBE": 0.71}, {"member": "IrAl(110)", "rev-vdW-DF2": 1.29, "r²SCAN+rVV10": 1.3, "optB88-vdW": 1.35, "RPBE": 1.42}, {"member": "IrSi(011)", "note": "BC* moves an atom of the slab by 1.05 Å, so it doesn't simply lie on the face as that was cut.", "rev-vdW-DF2": 1.56, "r²SCAN+rVV10": 1.48, "optB88-vdW": 1.76, "RPBE": 1.49}, {"member": "MnP-type RhSi(011)", "note": "On the lowest proposed path DFT couldn't converge this step's saddle, so the barrier is only an estimate, which may be too high or too low.", "rev-vdW-DF2": 1.9, "r²SCAN+rVV10": 2.16, "optB88-vdW": 1.95, "RPBE": 1.83}, {"member": "Mo(110)", "rev-vdW-DF2": 1.26, "r²SCAN+rVV10": 1.26, "optB88-vdW": 1.29, "RPBE": 1.23}, {"member": "Mo(321)", "note": "On the lowest proposed path DFT couldn't converge this step's saddle, so the barrier is only an estimate, which may be too high or too low.", "rev-vdW-DF2": 0.92, "r²SCAN+rVV10": 0.94, "optB88-vdW": 0.95, "RPBE": 0.92}, {"member": "NbSi₂(10-12)", "note": "On a rigid slab the saddle has no imaginary mode, so its lowest one is left out of the rates. The top moves an atom of the slab by 0.78 Å, so it doesn't simply lie on the face as that was cut. ", "rev-vdW-DF2": 1.34, "r²SCAN+rVV10": 1.48, "optB88-vdW": 1.31, "RPBE": 1.39}, {"member": "NiAl(110)", "note": "On a rigid slab the saddle has no imaginary mode, so its lowest one is left out of the rates.", "rev-vdW-DF2": 1.26, "r²SCAN+rVV10": 1.45, "optB88-vdW": 1.27, "RPBE": 1.29}, {"member": "NiSi(111)", "note": "C* moves distant atoms of the slab by up to 0.46 Å, so its energy may include a change of the face itself.", "rev-vdW-DF2": 1.29, "r²SCAN+rVV10": 1.36, "optB88-vdW": 1.38, "RPBE": 1.2}, {"member": "NiSi₂(111)", "note": "The minimum just after the top lies 0.25 eV below the products apart, so the way back from there is that much higher.", "rev-vdW-DF2": 2.16, "r²SCAN+rVV10": 2.51, "optB88-vdW": 2.18, "RPBE": 2.05}, {"member": "PtSi(011)", "note": "BC* moves an atom of the slab by 0.95 Å, so it doesn't simply lie on the face as that was cut. The top moves an atom of the slab by 1.42 Å, so it doesn't simply lie on the face as that was cut. ", "rev-vdW-DF2": 2.23, "r²SCAN+rVV10": 2.48, "optB88-vdW": 2.19, "RPBE": 2.15}, {"member": "Rh(111)", "rev-vdW-DF2": 0.83, "r²SCAN+rVV10": 0.82, "optB88-vdW": 0.84, "RPBE": 0.87}, {"member": "Rh(211)", "rev-vdW-DF2": 0.53, "r²SCAN+rVV10": 0.57, "optB88-vdW": 0.56, "RPBE": 0.46}, {"member": "RhAl(110)", "rev-vdW-DF2": 1.48, "r²SCAN+rVV10": 1.54, "optB88-vdW": 1.52, "RPBE": 1.62}, {"member": "Ru(0001)", "rev-vdW-DF2": 0.91, "r²SCAN+rVV10": 0.92, "optB88-vdW": 0.92, "RPBE": 0.93}, {"member": "Ru(10-15)", "rev-vdW-DF2": 1.08, "r²SCAN+rVV10": 1.08, "optB88-vdW": 1.11, "RPBE": 0.98}, {"member": "RuAl(100)", "rev-vdW-DF2": 2.07, "r²SCAN+rVV10": 2.28, "optB88-vdW": 2.18, "RPBE": 1.96}, {"member": "TaSi₂(10-12)", "note": "C* moves an atom of the slab by 0.83 Å, so it doesn't simply lie on the face as that was cut.", "rev-vdW-DF2": 1.53, "r²SCAN+rVV10": 1.66, "optB88-vdW": 1.56, "RPBE": 1.55}, {"member": "tetragonal MoSi₂(112)", "note": "B* moves an atom of the slab by 1.0 Å, so it doesn't simply lie on the face as that was cut. B* has an atom of B sunk below the slab's outer ones, and lies 0.69 eV in rev-vdW-DF2 under its lowest pose without that. Sites under a face weren't sought, so another face's or fragment's may have been missed. C* moves distant atoms of the slab by up to 0.43 Å, so its energy may include a change of the face itself. On a rigid slab the saddle has no imaginary mode, so its lowest one is left out of the rates. The top moves distant atoms of the slab by up to 0.44 Å, so its energy may include a change of the face itself.", "rev-vdW-DF2": 1.83, "r²SCAN+rVV10": 2.13, "optB88-vdW": 1.79, "RPBE": 1.92}, {"member": "tetragonal WSi₂(112)", "note": "B* has an atom of B sunk below the slab's outer ones, and lies 0.58 eV in rev-vdW-DF2 under its lowest pose without that. Sites under a face weren't sought, so another face's or fragment's may have been missed. C* moves distant atoms of the slab by up to 0.41 Å, so its energy may include a change of the face itself. The top moves an atom of the slab by 1.1 Å, so it doesn't simply lie on the face as that was cut.", "rev-vdW-DF2": 1.81, "r²SCAN+rVV10": 2.04, "optB88-vdW": 1.76, "RPBE": 1.83}, {"member": "γ-TiAl(110)", "rev-vdW-DF2": 1.25, "r²SCAN+rVV10": 1.27, "optB88-vdW": 1.22, "RPBE": 1.34}, {"member": "δ-Ni₂Si(100)", "rev-vdW-DF2": 1.32, "r²SCAN+rVV10": 1.49, "optB88-vdW": 1.39, "RPBE": 1.06}, {"member": "θ-CuAl₂(001)", "note": "On a rigid slab the saddle has no imaginary mode, so its lowest one is left out of the rates. ", "rev-vdW-DF2": 1.8, "r²SCAN+rVV10": 1.88, "optB88-vdW": 1.84, "RPBE": 1.85}], "agreement": {"margin": 0.05, "all methods but RPBE": {"on_each_member's_sign": {"agree": 31, "disagree": 0}, "on_each_pair's_order": {"agree": 404, "disagree": 15, "too_close_to_tell": 46}}, "all methods": {"on_each_member's_sign": {"agree": 31, "disagree": 0}, "on_each_pair's_order": {"agree": 381, "disagree": 40, "too_close_to_tell": 44}}, "r²SCAN+rVV10 against rev-vdW-DF2": {"on_each_member's_sign": {"agree": 31, "disagree": 0}, "on_each_pair's_order": {"agree": 414, "disagree": 4, "too_close_to_tell": 47}, "mean_difference": 0.106, "mean_absolute_difference_as_percent_of_the_mean_size": 8.8, "mean_absolute_difference_in_changes_between_members_as_percent_of_their_mean_size": 27.7}, "optB88-vdW against rev-vdW-DF2": {"on_each_member's_sign": {"agree": 31, "disagree": 0}, "on_each_pair's_order": {"agree": 418, "disagree": 3, "too_close_to_tell": 44}, "mean_difference": 0.0206, "mean_absolute_difference_as_percent_of_the_mean_size": 3.3, "mean_absolute_difference_in_changes_between_members_as_percent_of_their_mean_size": 11.8}, "RPBE against rev-vdW-DF2": {"on_each_member's_sign": {"agree": 31, "disagree": 0}, "on_each_pair's_order": {"agree": 402, "disagree": 17, "too_close_to_tell": 46}, "mean_difference": 0.00645, "mean_absolute_difference_as_percent_of_the_mean_size": 6.5, "mean_absolute_difference_in_changes_between_members_as_percent_of_their_mean_size": 24.8}}}]}